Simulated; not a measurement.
{"formula": "Au3Al2", "space_group": "Pnma", "property": "electric field gradients and quadrupole couplings", "method": {"name": "r²SCAN", "program": "dft", "known_error": "These runs use's own PAW data, which differ from the ground state's."}, "notes": ["The gradients are for atoms at rest. Vzz is the tensor's principal value of largest size. A coupling is the size of eQVzz/h, for the isotope's tabulated quadrupole moment Q (Stone, IAEA, INDC(NDS)-0833, 2021). A site's number counts its element's sites in the structure's order.", "Spin–orbit coupling is left out, which can move the gradients at and beside Au. In our tests it moved some heavy elements' by next to nothing, and Bi's in Bi₂Se₃ by over half."], "caution": "Some of these results are doubtful; see the notes after them.", "values": {"sites": {"Au1": {"Vzz_1e21_V_per_m2": -14.5, "asymmetry": 0.27, "Vzz_axis": "at 46° to its shortest bond (to Al)", "isotope": "197Au", "quadrupole_coupling_size_MHz": 192, "highest_NQR_line_MHz": 97.1}, "Au2": {"Vzz_1e21_V_per_m2": -18.9, "asymmetry": 0.15, "Vzz_axis": "at 70° to its shortest bond (to Al)", "isotope": "197Au", "quadrupole_coupling_size_MHz": 250, "highest_NQR_line_MHz": 126}, "Au3": {"Vzz_1e21_V_per_m2": -16.1, "asymmetry": 0.65, "Vzz_axis": "towards a neighbouring Au", "isotope": "197Au", "quadrupole_coupling_size_MHz": 212, "highest_NQR_line_MHz": 114}, "Al1": {"Vzz_1e21_V_per_m2": -1.14, "asymmetry": 0.25, "isotope": "27Al", "quadrupole_coupling_size_MHz": 4.06, "highest_NQR_line_MHz": 1.2}, "Al2": {"Vzz_1e21_V_per_m2": -1.22, "asymmetry": 0.74, "isotope": "27Al", "quadrupole_coupling_size_MHz": 4.31, "highest_NQR_line_MHz": 1.19}}}, "structure": {"cell": {"a": 11.224, "b": 3.524, "c": 8.827}, "sites": [["Au", "4c", 0.0119, 0.25, 0.1276], ["Au", "4c", 0.2238, 0.25, 0.8509], ["Au", "4c", 0.3685, 0.25, 0.1139], ["Al", "4c", 0.3138, 0.25, 0.5725], ["Al", "4c", 0.4575, 0.25, 0.8472]], "relaxed_in": "r²SCAN", "starting_structure": "a calculated one from the Alexandria database"}, "ground_state": {"method": "r²SCAN", "program": "dft", "energy_above_hull_meV_per_atom": 34, "magnetic_order": "none"}, "notes_on_the_results": {"notes": ["At Au1, a coarser mesh of k-points changes the gradient by 6%.", "By Löwdin's projections in the DFT code, Au1's d orbitals hold 9.63 electrons, and dxy + dx²−y² − (dxz + dyz)/2 − dz² is +0.01, with z along the axis of Vzz; Au2's d orbitals hold 9.65 electrons, and dxy + dx²−y² − (dxz + dyz)/2 − dz² is +0.04, with z along the axis of Vzz; Au3's d orbitals hold 9.62 electrons, and dxy + dx²−y² − (dxz + dyz)/2 − dz² is 0.00, with z along the axis of Vzz. These counts move charge from anions to cations, so they compare only between sites with like neighbours, and to about 0.03 electron. A positive imbalance makes Vzz more positive, but uneven p orbitals, which aren't counted, often outweigh it.", "The gradient at Au1, Au2 and Au3 is less sure than the known error says. Those of linear gold(I) were 11 to 38% too small, and those of square-planar gold(III) up to 1.9 mm/s off, most of all where the measured one is near zero.", "At Al1 and Al2, a coarser mesh of k-points may change the gradient by up to a quarter, or by 0.04 × 10²¹ V/m² where it is small.", "The remaining notes are on the crystal's structure and ground state.", "Another structure of this formula, one built by analogy with a form of Au₃Ga₂, in space group Pnma too but with its atoms arranged differently, lies 27 meV per atom below the crystal."]}, "run_times": {"this_property": ["r²SCAN single point with electric field gradients (20 atoms, 520 k-points): 3.6 min on 4 vCPUs (Intel Xeon).", "r²SCAN single point with electric field gradients on a coarser k-mesh as a check (20 atoms, 240 k-points): 97 s on 4 vCPUs (Intel Xeon).", "r²SCAN single point (20 atoms, 240 k-points): 26 s on 16 vCPUs (Intel Xeon).", "Together these used 28 vCPU-minutes."]}}